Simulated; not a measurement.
{"material": "amorphous SiO₂/largely crystalline HfO₂ with an oxide layer of 50% Be and 50% Ti", "family": "dipole layers between amorphous silica and largely crystalline hafnia", "design": {"dopant": "Ti", "codopant": "Be", "share": 50}, "added_cations_1e14_per_cm2": {"Be": 3.63, "Ti": 3.63}, "method": "Learned potentials made this structure. NEP89 quenched the two films, and PET-MAD relaxed them, and then, with every mass set to 25 u, melted the middle of the stack at 5000 K, held it at 3200 K for 4.5 ps, cooled it to 1400 K in 9 ps and then to 100 K, and relaxed it. r²SCAN at 500 eV (PAW, Γ point, dipole correction) then relaxed it for up to 12 steps, towards 0.12 eV/Å. Atoms tagged 0 stayed where the potentials put them, and those tagged 2 moved as one body. The undoped stacks' and crystalline oxides' values were calculated beforehand in the DFT code, with the same PAW files. A threshold shift is the vacuum step of a blank, which is the same stack with a layer of HfO₂, less this stack's.", "check_against_measurements": "This method missed its check: for six elements, differences between mean shifts were 0.32 V off, where 0.25 was allowed and predicting no change gives 0.44. That supports a large change's direction, and not its size. The other quantities are unchecked. No measured shift was compared for Be. Measured with Ti alone, in other stacks: about +0.25 V for 1 nm of its oxide (Maeng et al., Applied Physics Letters 96, 082905, 2010).", "limits": "There is no silicon channel, gate metal or fixed charge, and the layer was put at the interface by hand. The potentials have no explicit long-range electrostatics. PET-MAD's energies favour large dipoles more than r²SCAN's do, so it probably exaggerates differences between layers. The slab's free faces can set its gap. The melt's height is fixed by an assumed volume for each oxide, which the added thickness mostly repeats.", "note": "This is one small glass. Its step scatters from glass to glass by 0.6 to 1.2 V, depending on the layer, so only the mean of many is a prediction. A state's shares are as the DFT code divides it among the atoms, and another division would give other shares.", "zero_of_the_shifts": "The blank only adds HfO₂ to HfO₂, which should shift nothing, yet its vacuum step lies 0.26 ± 0.05 V from that of the stack with no layer, for an unknown cause. So the zero of these shifts is unsure by about that much, and those from the blank were mostly more negative than the measured ones.", "threshold_shift_of_all_cells_V": {"mean": 0.081, "standard_error": 0.068, "cells": 128, "mean_from_the_stack_with_no_layer": 0.345}, "r2SCAN": {"vacuum_step_hafnia_less_silica_eV": -2.661, "slab_gap_eV": 2.648, "highest_filled_state_shares": {"O": 0.94, "Si": 0.04, "Hf": 0.0, "Ti": 0.0, "Be": 0.02}, "lowest_empty_state_shares": {"O": 0.21, "Si": 0.0, "Hf": 0.04, "Ti": 0.75, "Be": 0.0}, "threshold_shift_V": 1.035, "largest_force_left_eV_per_angstrom": 0.116, "dopants": {"Be": {"effective_coordination_number": 3.08, "oxygen_bond_angstrom": 1.553, "share_of_its_oxygens_on_Si": 0.46, "share_of_its_oxygens_on_Hf": 0.38}, "Ti": {"effective_coordination_number": 4.44, "oxygen_bond_angstrom": 1.88, "share_of_its_oxygens_on_Si": 0.24, "share_of_its_oxygens_on_Hf": 0.59}}, "Si_O_Si_bridges": 42, "oxygens_on_one_Si": 12, "O_O_bonds": 0}, "structure_from_the_learned_potentials": {"cell_angstrom": [10.5, 10.5, 28.0], "elements": "O Si O O O O O O O O O O O Si Si Si O O Si Si O O O O Si Si O Si Si O Si O Si O O O O Si O Si Si O O O Si O O O O O Si O O O O O O O Si O Si O Si O O Si Si Si Si O O O O Hf O O O Hf O O O Hf O O Hf O O Hf Hf O O Hf O O O O Hf O O O O Hf Hf O Hf O Hf Hf O Hf O O O Hf O O Hf O O Hf O O O Hf Hf O Hf O O O O Hf Hf O O Hf O O O O O Hf O O O Ti O O Be O O O O Be O O O Ti Be O O Ti Be Ti", "tags": "10011000111011110011001000001110011011000111110101101001111000011100110012112122211122112221111112212122222121121222112122112111221221122111222111111111111111111111", "positions_angstrom": [[1.021, 0.648, 13.397], [8.002, 7.991, 5.918], [7.133, 3.147, 7.289], [8.014, 6.498, 9.335], [0.026, 3.042, 10.34], [8.863, 3.274, 5.381], [6.727, 7.056, 5.531], [1.797, 2.548, 8.368], [9.804, 8.74, 15.625], [5.606, 6.481, 14.543], [1.452, 6.626, 10.654], [3.029, 1.208, 6.454], [9.469, 0.11, 11.654], [4.272, 9.165, 12.313], [9.694, 3.605, 11.638], [5.816, 8.069, 14.576], [7.755, 9.486, 5.256], [6.931, 1.698, 5.032], [4.888, 4.671, 11.14], [1.527, 7.769, 11.836], [6.109, 5.636, 7.664], [7.339, 0.576, 7.392], [8.114, 3.53, 11.314], [2.779, 5.827, 8.269], [5.842, 5.8, 6.077], [6.678, 1.872, 8.159], [9.803, 2.257, 7.836], [6.895, 0.259, 5.833], [4.543, 8.839, 9.332], [9.104, 6.319, 14.359], [8.871, 7.373, 15.473], [10.271, 7.116, 8.049], [10.006, 3.238, 6.518], [1.085, 9.173, 11.119], [7.016, 4.226, 15.713], [5.298, 10.439, 5.836], [4.699, 4.617, 12.754], [6.909, 2.463, 11.09], [10.113, 4.796, 6.964], [2.876, 5.554, 6.67], [8.895, 7.682, 8.707], [7.203, 1.747, 9.661], [5.499, 3.221, 10.778], [4.655, 9.628, 10.78], [9.951, 0.798, 13.01], [10.007, 2.474, 12.885], [8.03, 8.326, 7.502], [5.857, 5.764, 10.433], [1.516, 6.285, 6.084], [3.085, 8.054, 12.324], [10.308, 9.886, 10.457], [4.183, 9.732, 8.001], [3.781, 10.404, 13.293], [0.881, 2.665, 5.869], [4.234, 6.1, 5.946], [9.31, 8.83, 9.76], [0.593, 7.337, 13.028], [3.424, 7.749, 9.633], [2.758, 6.288, 9.786], [3.01, 3.944, 6.476], [10.464, 6.344, 6.625], [6.355, 4.455, 5.261], [4.367, 0.51, 7.039], [10.14, 4.971, 12.24], [0.361, 0.544, 9.471], [6.413, 6.436, 9.08], [2.219, 2.569, 6.788], [7.271, 3.165, 5.676], [0.373, 2.112, 9.061], [5.873, 7.971, 9.006], [9.401, 7.14, 5.619], [5.075, 1.674, 7.942], [3.867, 9.957, 19.241], [9.131, 10.108, 22.54], [2.104, 7.8, 17.45], [8.802, 9.563, 17.844], [5.63, 8.645, 21.147], [9.038, 5.788, 18.855], [2.131, 0.868, 20.96], [2.132, 3.393, 21.149], [7.381, 0.902, 22.916], [8.15, 10.26, 15.847], [1.714, 5.088, 16.927], [5.315, 6.744, 17.131], [7.38, 7.526, 21.437], [3.879, 6.153, 22.908], [5.952, 9.64, 17.722], [4.385, 0.556, 15.373], [2.131, 10.11, 22.542], [3.882, 8.961, 22.968], [9.129, 0.862, 20.957], [5.543, 0.663, 18.848], [7.362, 1.742, 19.243], [6.458, 0.347, 14.931], [2.008, 4.208, 14.272], [7.372, 7.101, 19.313], [7.38, 3.246, 17.442], [3.881, 0.902, 22.912], [2.131, 8.643, 21.15], [0.233, 2.705, 15.749], [5.632, 6.119, 20.955], [2.089, 6.146, 18.761], [3.881, 2.278, 21.441], [9.131, 3.388, 21.152], [5.631, 4.862, 22.537], [7.378, 3.712, 22.967], [3.879, 7.529, 21.439], [0.554, 3.512, 17.608], [7.38, 8.96, 22.964], [4.175, 8.598, 17.589], [3.977, 2.067, 19.32], [0.382, 3.709, 22.967], [9.16, 4.142, 17.477], [5.632, 10.111, 22.54], [9.132, 8.64, 21.149], [0.378, 6.15, 22.917], [9.215, 0.734, 18.812], [3.957, 7.248, 19.277], [9.134, 6.112, 20.956], [2.344, 0.705, 18.702], [2.125, 6.117, 20.958], [3.881, 3.712, 22.966], [0.458, 4.891, 19.122], [0.122, 8.475, 17.546], [0.38, 7.523, 21.442], [5.594, 4.274, 17.691], [5.74, 5.912, 18.942], [5.278, 1.828, 17.142], [0.381, 8.959, 22.968], [7.38, 6.153, 22.908], [0.632, 10.166, 18.512], [2.13, 4.861, 22.54], [7.38, 2.275, 21.442], [0.216, 7.36, 19.239], [3.561, 4.702, 18.902], [0.381, 2.274, 21.441], [5.631, 3.395, 21.146], [5.115, 2.206, 14.236], [7.42, 4.582, 19.113], [0.278, 2.08, 19.152], [5.633, 0.869, 20.96], [9.131, 4.86, 22.54], [0.379, 0.9, 22.912], [2.788, 2.373, 12.513], [3.444, 5.035, 10.544], [1.114, 2.567, 14.273], [5.632, 8.614, 13.058], [2.329, 2.4, 17.497], [2.586, 0.93, 13.186], [9.165, 6.857, 17.042], [3.179, 10.378, 16.932], [3.947, 4.263, 15.793], [7.383, 8.235, 15.267], [10.114, 6.173, 13.173], [8.476, 1.464, 17.005], [4.707, 8.867, 15.494], [2.726, 1.688, 14.852], [3.95, 3.299, 17.798], [6.347, 1.405, 13.72], [9.052, 0.439, 14.277], [6.871, 1.478, 12.337], [5.559, 5.247, 15.862], [2.462, 4.746, 15.639], [3.753, 3.333, 13.649]]}, "structure_after_r2SCAN": {"cell_angstrom": [10.5, 10.5, 28.0], "elements": "O Si O O O O O O O O O O O Si Si Si O O Si Si O O O O Si Si O Si Si O Si O Si O O O O Si O Si Si O O O Si O O O O O Si O O O O O O O Si O Si O Si O O Si Si Si Si O O O O Hf O O O Hf O O O Hf O O Hf O O Hf Hf O O Hf O O O O Hf O O O O Hf Hf O Hf O Hf Hf O Hf O O O Hf O O Hf O O Hf O O O Hf Hf O Hf O O O O Hf Hf O O Hf O O O O O Hf O O O Ti O O Be O O O O Be O O O Ti Be O O Ti Be Ti", "tags": "10011000111011110011001000001110011011000111110101101001111000011100110012112122211122112221111112212122222121121222112122112111221221122111222111111111111111111111", "positions_angstrom": [[0.91, 0.764, 13.302], [8.002, 7.991, 5.918], [7.133, 3.147, 7.289], [8.008, 6.508, 9.345], [-0.007, 3.11, 10.29], [8.863, 3.274, 5.381], [6.727, 7.056, 5.531], [1.797, 2.548, 8.368], [9.666, 8.834, 15.477], [5.452, 6.599, 14.425], [1.414, 6.687, 10.626], [3.029, 1.208, 6.454], [9.385, 0.14, 11.589], [4.177, 9.26, 12.24], [9.618, 3.702, 11.536], [5.681, 8.183, 14.48], [7.755, 9.486, 5.256], [6.931, 1.698, 5.032], [4.843, 4.709, 11.108], [1.488, 7.813, 11.817], [6.109, 5.636, 7.664], [7.339, 0.576, 7.392], [8.044, 3.646, 11.195], [2.779, 5.827, 8.269], [5.842, 5.8, 6.077], [6.678, 1.872, 8.159], [9.803, 2.257, 7.836], [6.895, 0.259, 5.833], [4.535, 8.85, 9.315], [8.959, 6.422, 14.218], [8.721, 7.48, 15.326], [10.271, 7.116, 8.049], [10.006, 3.238, 6.518], [1.052, 9.23, 11.13], [6.837, 4.325, 15.567], [5.298, 10.439, 5.836], [4.656, 4.683, 12.728], [6.869, 2.536, 11.05], [10.113, 4.796, 6.964], [2.876, 5.554, 6.67], [8.895, 7.682, 8.707], [7.177, 1.754, 9.666], [5.436, 3.251, 10.755], [4.581, 9.706, 10.724], [9.838, 0.889, 12.912], [9.884, 2.559, 12.778], [8.03, 8.326, 7.502], [5.82, 5.787, 10.411], [1.516, 6.285, 6.084], [3.045, 8.099, 12.308], [10.281, 9.917, 10.431], [4.183, 9.732, 8.001], [3.649, 10.506, 13.19], [0.881, 2.665, 5.869], [4.234, 6.1, 5.946], [9.307, 8.84, 9.748], [0.562, 7.376, 13.017], [3.426, 7.756, 9.629], [2.724, 6.317, 9.772], [3.01, 3.944, 6.476], [10.464, 6.344, 6.625], [6.355, 4.455, 5.261], [4.367, 0.51, 7.039], [10.072, 5.05, 12.17], [0.363, 0.581, 9.482], [6.407, 6.455, 9.067], [2.219, 2.569, 6.788], [7.271, 3.165, 5.676], [0.37, 2.139, 9.05], [5.877, 7.994, 9.021], [9.401, 7.14, 5.619], [5.075, 1.674, 7.942], [3.656, 10.059, 19.092], [8.914, 10.198, 22.385], [1.922, 7.899, 17.313], [8.63, 9.672, 17.692], [5.414, 8.735, 20.992], [8.845, 5.904, 18.698], [1.914, 0.958, 20.805], [1.915, 3.483, 20.993], [7.165, 0.992, 22.761], [8.011, 10.369, 15.72], [1.531, 5.19, 16.768], [5.102, 6.818, 16.991], [7.163, 7.616, 21.281], [3.663, 6.243, 22.753], [5.766, 9.723, 17.623], [4.226, 0.66, 15.243], [1.915, 10.2, 22.386], [3.665, 9.051, 22.813], [8.912, 0.952, 20.802], [5.344, 0.767, 18.697], [7.152, 1.846, 19.093], [6.316, 0.446, 14.853], [1.864, 4.323, 14.117], [7.159, 7.199, 19.16], [7.223, 3.356, 17.293], [3.665, 0.992, 22.756], [1.915, 8.733, 20.994], [0.071, 2.819, 15.602], [5.415, 6.209, 20.8], [1.896, 6.242, 18.598], [3.664, 2.368, 21.286], [8.914, 3.478, 20.997], [5.414, 4.952, 22.382], [7.161, 3.802, 22.812], [3.663, 7.619, 21.283], [0.356, 3.622, 17.452], [7.163, 9.05, 22.808], [3.986, 8.697, 17.454], [3.775, 2.172, 19.173], [0.166, 3.799, 22.812], [8.977, 4.284, 17.314], [5.415, 10.201, 22.385], [8.916, 8.73, 20.994], [0.162, 6.24, 22.762], [9.028, 0.836, 18.666], [3.762, 7.35, 19.134], [8.918, 6.202, 20.801], [2.153, 0.809, 18.533], [1.909, 6.207, 20.803], [3.665, 3.802, 22.811], [0.268, 5.0, 18.97], [-0.043, 8.586, 17.393], [0.164, 7.613, 21.287], [5.418, 4.341, 17.553], [5.539, 5.988, 18.788], [5.063, 1.914, 16.997], [0.165, 9.049, 22.813], [7.164, 6.243, 22.753], [0.439, 10.282, 18.356], [1.914, 4.951, 22.385], [7.163, 2.365, 21.287], [0.013, 7.468, 19.087], [3.389, 4.818, 18.742], [0.165, 2.364, 21.286], [5.414, 3.485, 20.991], [4.988, 2.295, 14.136], [7.237, 4.682, 18.964], [0.063, 2.194, 19.005], [5.417, 0.959, 20.804], [8.914, 4.95, 22.385], [0.162, 0.99, 22.757], [2.697, 2.456, 12.363], [3.384, 5.069, 10.56], [0.969, 2.696, 14.134], [5.554, 8.759, 12.981], [2.129, 2.518, 17.363], [2.459, 1.035, 13.06], [8.986, 6.977, 16.899], [2.986, 10.48, 16.784], [3.766, 4.359, 15.671], [7.238, 8.341, 15.156], [10.032, 6.253, 13.09], [8.32, 1.584, 16.878], [4.558, 8.968, 15.385], [2.591, 1.831, 14.731], [3.763, 3.398, 17.638], [6.238, 1.52, 13.657], [8.949, 0.565, 14.196], [6.877, 1.596, 12.332], [5.377, 5.342, 15.707], [2.293, 4.853, 15.486], [3.62, 3.406, 13.525]]}, "run_times": ["melt and quench of 2 cells with the learned potential PET-MAD, 64 runs (164 atoms): 2,217 to 6,527 s each on 4 vCPUs (AMD EPYC, Intel Xeon).", "r²SCAN relaxation, 128 runs (164 atoms): 104 to 839 s each on 16 vCPUs (AMD EPYC, Intel Xeon).", "HSE06 single point, 4 runs (164 atoms): 380 to 562 s each on 16 vCPUs (AMD EPYC)."]}